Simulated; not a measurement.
{"formula": "MgNi2TeO6", "space_group": "P2_1/c", "property": "effective masses", "method": {"name": "r²SCAN+U without spin–orbit coupling or phonons, as the bare bands' conductivity masses, averaged over each edge's carriers at 300 K", "program": "The DFT code and BoltzTraP2 26.3.1"}, "notes": ["A carrier's mass is the harmonic mean over directions.", "The distance to the next band is the least at one k-point, among the states within 0.1 eV of the edge.", "The moments are held in their order, which a real crystal may have lost at 300 K. Another order, even of nearly the same energy, can halve or double a heavy mass.", "These masses can depend strongly on the U, and with the same U two codes differed by a quarter in one of our tests. Real carriers in such a crystal may hop as small polarons, which are left out.", "Coordinates of k are in the reciprocal axes of the conventional cell.", "The remaining notes are on the crystal's structure and ground state.", "In our tests on oxides of divalent Mn or Ni, the gap in r²SCAN with a U was mostly too narrow, by up to 1.8 eV.", "r²SCAN+U can choose the wrong magnetic order, or give one to a crystal that really has none."], "caution": "Some of these results are doubtful; see the notes after them.", "values": {"electron_mass_mₑ": 0.4, "electron_masses_by_direction_mₑ": {"along c": 0.38, "normal to the bc plane": 0.4, "along b": 0.43}, "electron_density_of_states_mass_mₑ": 0.39, "effective_density_of_conduction_states_at_300_K_per_cm3": 6.1e+18, "conduction_bottom_at": "Γ", "distance_to_the_next_conduction_band_of_its_spin_eV": 0.82, "hole_mass_mₑ": 8.7, "hole_masses_by_direction_mₑ": {"at 15° from the normal to the bc plane": 6.3, "along b": 6.6, "at 15° from c": 28}, "hole_density_of_states_mass_mₑ": 13, "effective_density_of_valence_states_at_300_K_per_cm3": 1.2e+21, "valence_top_at": "near k = (0.19, 0, −0.52)", "distance_to_the_next_valence_band_of_its_spin_eV": 0.0}, "structure": {"cell": {"a": 5.149, "b": 5.248, "c": 9.221, "beta": 123.11}, "sites": [["Mg", "2a", 0, 0, 0], ["Ni", "4e", 0.2022, 0.0445, 0.7055], ["Te", "2d", 0.5, 0, 0.5], ["O", "4e", 0.1476, 0.1799, 0.4672], ["O", "4e", 0.2185, 0.7115, 0.3947], ["O", "4e", 0.4111, 0.1039, 0.277]], "relaxed_in": "r²SCAN+U (U = 2.4 eV on Ni)", "starting_structure": "a calculated one from the Alexandria database"}, "ground_state": {"method": "r²SCAN+U", "program": "dft", "energy_above_hull_meV_per_atom": 68, "magnetic_order": "antiferromagnetic"}, "notes_on_the_results": {"notes": ["The remaining notes are on the crystal's structure and ground state.", "The crystal lies 68 meV per atom above another structure of this formula, one from our own calculations in space group R3."], "on_the_method": {"known_error": "We have no test on magnets or on bands as narrow as its holes', whose masses depend strongly on the functional and the U, and whose real carriers often hop as small polarons."}}, "run_times": {"this_property": ["r²SCAN+U single point with band energies, 6 runs (20 atoms, 200 k-points, spin-polarised): from 30 s (bands at 1 k-point) to 2.0 min (bands at 320 k-points) on 16 vCPUs (AMD EPYC), summing to 7.6 min.", "BoltzTraP2, band interpolation and Boltzmann transport (20 atoms, 12 bands, 597 irreducible k-points): 12 s on 4 vCPUs (AMD EPYC).", "Together these used 2.0 vCPU-hours."]}}